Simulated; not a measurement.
{"formula": "ReSi", "space_group": "P2_13", "property": "relaxed structure and ground state", "method": {"name": "revPBE", "program": "dft", "in_general": "The crystal is relaxed with density functional theory in a plane-wave PAW code, using revPBE, a GGA functional, with spin. DFT starts from a learned potential's guess (PET-MAD or PET-OMat) where that lies near the starting structure, and from the starting structure too where the guess goes far. A few collinear magnetic orders are tried wherever a moment survives, and the relaxation keeps the starting symmetry unless such an order lowers it. All this is at 0 K, for perfectly ordered crystals, without zero-point energy, spin–orbit coupling, a Hubbard U or long-range dispersion forces."}, "values": {"volume_Å3_per_atom": 13.92, "density_g_per_cm3": 12.78, "formation_energy_eV_per_atom": -0.268, "band_gap_eV": 0.0, "magnetic_order": "none"}, "structure": {"cell": {"a": 4.811}, "sites": [["Re", "4a", 0.1158, 0.1158, 0.1158], ["Si", "4a", 0.4056, 0.4056, 0.4056]], "relaxed_in": "revPBE", "starting_structure": "a measured one from the Crystallography Open Database", "before_relaxation": {"space_group": "P2_13", "cell": {"a": 4.775}, "sites": [["Re", "4a", 0.11, 0.11, 0.11], ["Si", "4a", 0.41, 0.41, 0.41]]}}, "measured": ["Measured at an unlisted temperature: a = 4.775 Å (McNees and Searcy, Journal of the American Chemical Society 77, 5290, 1955; COD 4124670). The relaxed volume is 2.3% larger. In the measured cell, the relaxed fractional coordinates put every atom within 0.05 Å of its measured place."], "notes_on_the_results": {"notes": ["Relaxed ReSi: space group P2_13, 8 atoms in the primitive cell, 13.92 Å³ per atom, 12.78 g/cm³", "Neighbours: Re has 7 Si (1 at 2.41, 3 at 2.52 and 3 at 2.71 Å) and 6 Re at 2.95 Å. Si has 7 Re (1 at 2.41, 3 at 2.52 and 3 at 2.71 Å). The shortest Si–Si distance is 2.98 Å.", "Formation energy: −0.268 eV per atom, from hcp Re (space group P6_3/mmc) and Si (space group Fd-3m).", "Magnetism: no moments. No lower state came from starting with parallel or opposed spins.", "Band gap (revPBE): none, so it is a metal. The density of states at the Fermi level, averaged over about 0.1 eV, is 0.68 per eV per atom."]}, "run_times": {"this_calculation": ["revPBE single point, 9 runs: from 3 s (8 atoms, 250 k-points, light settings) to 10 s (16 atoms, 5×5×5 k-mesh, spin-polarised, light settings) on 4 vCPUs (AMD EPYC), summing to 48 s.", "revPBE single point, 3 runs (16 atoms, 216 k-points, spin-polarised, light settings): 7 to 32 s each on 16 vCPUs, summing to 55 s.", "revPBE relaxation (8 atoms, 432 k-points, 6 steps): 8 s on 4 vCPUs (AMD EPYC).", "revPBE single point with band energies (8 atoms, 432 k-points, bands at 121 k-points): 10 s on 4 vCPUs (AMD EPYC).", "Together these used 19 vCPU-minutes."]}}